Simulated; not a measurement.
{"formula": "TiO2", "space_group": "P4_2/mnm", "property": "point defect", "of": {"defect": "interstitial O"}, "method": {"name": "HSE06 supercell at one k-point, with the atoms relaxed from where r²SCAN left them after a search in PBEsol, and corrected for its size, with r²SCAN's changes of energy in a larger supercell of 192 atoms", "program": "VASP 6.6.1, with our DFT code for the band gap and the permittivities, and pydefect 0.10.1 for the correction", "known_error": "This sort of defect wasn't checked systematically, but donors' levels deeper than 0.1 eV were 0.3 eV from measured ones on average, and anion vacancies' 0.5 eV; those tests had no larger supercell and no relaxation in the hybrid."}, "notes": ["Charges from 0 to −2 were calculated, in a supercell of 78 atoms whose images lie 9.7 Å apart. There, at one mean-value k-point, away from Γ, VASP relaxed eleven defect structures with PBEsol, and then, with r²SCAN, the best at each charge that the defect held. A relaxation stops, often at its first step in the second functional, once it is predicted to gain under 4 meV more in the first or 8 meV in the second, and that gain is counted. One that runs out of steps may have up to 50 meV left. The size correction (after Kumagai and Oba) uses a static permittivity of over 200.", "Only the nearest neighbours are listed, so longer bonds may be left out.", "In such a compound of Ti, HSE06's gap may be too wide as well as too narrow, and the levels' depths err with it.", "The remaining notes are on the crystal's structure and ground state.", "A real form can lie above another if it is made at high pressure or temperature. DFT can also misrank two forms, as r²SCAN puts rutile above anatase, and hcp Co above bcc.", "The gap in r²SCAN is typically 20 to 30% too narrow, by our tests."], "structure": {"cell": {"a": 4.597, "c": 2.954}, "sites": [["Ti", "2a", 0, 0, 0], ["O", "4f", 0.3046, 0.3046, 0]], "relaxed_in": "r²SCAN", "starting_structure": "a measured one from the Crystallography Open Database"}, "values": {"host_band_gap_eV": 3.4, "stable_charges": [0, -2], "further_charges_may_be_stable": true, "transition_levels": [{"charges": "0/-2", "above_valence_band_eV": 1.94, "below_conduction_band_eV": 1.46}]}, "ground_state": {"method": "r²SCAN", "program": "our DFT code", "energy_above_hull_meV_per_atom": 14, "magnetic_order": "none"}, "notes_on_the_results": {"notes": ["VASP then relaxed the perfect cell and three of the defect's structures in HSE06, on the same lattice. The perfect cell's atoms moved by up to 0.01 Å, which gained 0.03 eV, and the defect's structures were given the same moves beforehand. The valence-band top is the perfect cell's highest level, moved by r²SCAN's step from its k-point to the true top. The gap of 3.40 eV is HSE06's by our DFT code on r²SCAN's structure, plus the 0.02 eV by which relaxing widened it at the cell's k-point.", "With r²SCAN, VASP also relaxed the states that are stable or nearly so in a larger supercell, of 192 atoms whose images lie 13.0 Å apart, and corrected them likewise. That changed their energies by +0.01 eV at 0 and +0.12 eV at −2. HSE06 wasn't run in that cell, and its energies at those charges are given the same changes.", "As the Fermi level rises through the gap, the defect's charge goes from 0 to −2. (0/−2) lies 1.94 eV above the valence-band top and 1.46 eV below the conduction-band bottom. It takes more than one electron at once (negative U), and there the charge −1 lies 0.82 eV higher. No positive state was found to be stable in the gap.", "Counting from the valence-band top, the study from r²SCAN's energies, in HSE06's gap of 3.38 eV on r²SCAN's structure, has (0/−2) at 1.74 eV.", "At a charge of −2, it has 4 Ti at 2.04 to 2.10 Å and 4 O at 2.09 to 2.48 Å, and one O atom has moved 1.1 Å away from it. At a charge of 0, it has 1 O at 1.42 Å, and one O atom has moved 0.7 Å away from it.", "The defect's own relaxation in HSE06 gained 0.05 eV at 0, 0.07 eV at −1 and 0.04 eV at −2.", "No run was made at a positive charge, since the search stops where PBEsol shows no level of the defect's own for more holes, so such a state isn't ruled out.", "The remaining notes are on the crystal's structure and ground state.", "The crystal lies 14 meV per atom above another structure of this formula, a measured one (COD 7206075) in space group I4_1/amd."]}, "run_times": {"this_property": ["Our DFT code, r²SCAN single point (6 atoms, 144 k-points): 5 s on 4 vCPUs (AMD EPYC).", "Our DFT code, HSE06 single point with band energies (6 atoms, 200 k-points, bands at 3 k-points): 17 s on 16 vCPUs (AMD EPYC).", "Our DFT code, r²SCAN single point with band energies (6 atoms, 490 k-points, bands at 4 k-points): 9 s on 4 vCPUs (Intel Xeon).", "Our DFT code, r²SCAN DFPT Γ-point phonons, permittivity and Born charges with their ground state (6 atoms, 216 k-points, 216-point k-mesh for the density and further k-points of its own for the field's response): 23 s on 4 vCPUs (AMD EPYC).", "Our DFT code, r²SCAN DFPT Γ-point phonons with their ground state (6 atoms, 882 k-points): 14 s on 16 vCPUs (AMD EPYC).", "pydefect, finite-size charge corrections, 16 runs: 2 to 4 s each on 4 vCPUs, summing to 41 s.", "Its runs, timed or not, include those on the perfect crystal, and the semilocal search for the defect's structures."]}}